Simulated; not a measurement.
{"formula": "Ba3Pd2Bi4", "space_group": "C2/m", "property": "Bader charges", "method": {"name": "r²SCAN+rVV10, with Bader's analysis of the density", "program": "our DFT code", "known_error": "In our tests on over 100 crystals, our DFT code's and VASP's mean charges of an element differed by 0.01 e in the median, and by about 0.3 e at most, in perchlorates, where our DFT code's match a calculation with all the electrons."}, "notes": ["Sites are numbered by element in the order of the structure's list, and are given only where an element's atoms differ by 0.05 e or more.", "A Bader charge is not an oxidation state: in a salt it's usually smaller, and in an alloy it also counts how the atoms share the space.", "Our own script averages the atoms' charges, and gives any maximum of the density on a bond between two like atoms of a non-metal or metalloid to those atoms.", "Electrons between the atoms, as in an electride, count as an atom's unless the density has a maximum there.", "The values leave out spin–orbit coupling."], "values": {"mean_charges_e": {"Ba": 1.21, "Pd": -0.57, "Bi": -0.63}, "charges_of_unlike_sites_e": {"Bi1": -0.48, "Bi2": -0.77}, "mean_basin_volumes_Å3": {"Ba": 28.8, "Pd": 22.5, "Bi": 38.1}}, "structure": {"cell": {"a": 12.362, "b": 4.893, "c": 9.501, "beta": 99.08}, "sites": [["Ba", "2a", 0, 0, 0], ["Ba", "4i", 0.3879, 0, 0.302], ["Pd", "4i", 0.2891, 0, 0.5878], ["Bi", "4i", 0.0986, 0, 0.3858], ["Bi", "4i", 0.2889, 0, 0.8985]], "relaxed_in": "r²SCAN+rVV10", "starting_structure": "a calculated one from the Alexandria database"}, "ground_state": {"method": "r²SCAN+rVV10", "program": "our DFT code", "energy_above_hull_meV_per_atom": 45, "magnetic_order": "none"}, "notes_on_the_results": {"notes": ["The remaining notes are on the crystal's structure and ground state.", "Another structure of this formula, one from Alexandria in space group C2/m too but with its atoms arranged differently, lies 13 meV per atom below the crystal."]}, "run_times": {"this_property": ["Our DFT code, r²SCAN+rVV10 single point with Bader charges (9 atoms, 320 k-points): 23 s on 16 vCPUs (AMD EPYC)."]}}